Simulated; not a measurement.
{"material": "amorphous In₁₄Sb₁₀Se₇₆", "family": "selector and phase-change alloys", "design": {"base": "Se", "second": "Sb", "second_percent": 10, "third": "In", "third_percent": 14, "fourth": null, "fourth_percent": 0}, "nominal_atomic_percent": {"In": 14.0, "Sb": 10.0, "Se": 76.0}, "method": "One cell of this glass. A learned potential (a NEP) made a melt of about 100 atoms at 1400 K. The DFT code then cooled it on r²SCAN+rVV10's own forces, from 1200 to 300 K at 14 K/ps under 0.3 GPa, at Γ, with large-core PAW datasets, a cutoff of 300 eV, a smearing of 0.15 eV, steps of 10 fs and a loose convergence of the electrons. It then relaxed the atoms and the volume at 0 K, with its usual datasets. One cell's values scatter about the glass's. The load was chosen to bring six trial glasses near their measured densities when a learned potential cooled them. So fast a quench leaves more disorder than a real glass has, and the composition may really crystallise or unmix. The DFT code calculated the cells in r²SCAN+rVV10 at Γ, without spin. A cell counts as relaxed if no force is over 0.15 eV/Å. A learned potential proposes how the ions follow a strain or a field, and directions in which it slides are pinned. That can leave one cell's modulus a fifth too high. The moduli are Voigt's averages, an upper bound. Neighbours are counted within 0.4 Å of the sum of their covalent radii but not across four-membered rings, and their means are over the atoms. The mean bond length averages each kind of bond's median. The formation energy is from the elements' crystals, in the same build and at the same cutoff but on their own k-meshes, with no correction. The electrons' responses are plain r²SCAN's. ε∞ and the Born charges are by perturbation theory, on a shifted 2×2×2 mesh. The spectrum is the DFT code's, of independent electrons on a 2×2×2 mesh, with the empty bands raised by HSE06's shift. Tauc's line is fitted where α is 100,000 to 400,000 per cm. The index is at 1550 nm, from that spectrum alone. The index leaves out the defects' absorption, below the Tauc gap or under 0.25 eV in r²SCAN. From that cut up to the foot of the range of Tauc's fit, or to 0.2 eV above the cut if that is higher, ε₂ is capped by a curve of Tauc's form, (1 − cut/E)², which is scaled to meet the spectrum there, so that ε₂ falls to zero with no step. That shape is a choice. The cut, and the share of ε₂ that the cap keeps, are the whole glass's. A nearly gapless cell's index can be a fifth from the others'. In plain r²SCAN this cell's gap is 1.01 eV at Γ, but 0.94 eV on the spectrum's mesh, so a gap at Γ overstates its band gap.", "check_against_measurements": "None of these values has been checked against measurements.", "atoms_in_the_cell": {"In": 14, "Sb": 10, "Se": 76}, "density_g_per_cm3": 4.888, "youngs_modulus_gpa": null, "mean_coordination": 2.62, "mean_bond_length_angstrom": 2.559, "formation_energy_ev_per_atom": -0.2, "static_dielectric_constant": 15.553, "refractive_index": 2.849, "tauc_gap_ev": 1.414, "bulk_modulus_gpa": null, "shear_modulus_gpa": null, "electronic_dielectric_constant": 8.426, "hse06_gap_between_levels_at_gamma_ev": 1.466, "failures": [], "structure_relaxed_by_dft": {"cubic_cell_side_angstrom": 14.421, "positions_angstrom": {"In": [[11.588, 6.371, 9.185], [12.351, 10.886, 12.965], [5.093, 12.979, 5.954], [4.596, 1.38, 13.999], [11.787, 9.934, 8.638], [10.347, 8.117, 14.054], [9.114, 6.468, 5.71], [5.656, 2.237, 3.516], [10.089, 3.08, 11.577], [11.913, 12.672, 5.192], [12.162, 13.846, 8.776], [11.696, 11.245, 2.04], [8.347, 13.478, 2.585], [3.023, 12.003, 14.094]], "Sb": [[7.343, 5.812, 12.699], [1.662, 4.107, 1.119], [4.746, 13.608, 10.555], [12.896, 4.335, 13.959], [0.86, 9.459, 7.388], [9.267, 13.568, 11.432], [12.996, 2.247, 4.713], [9.462, 3.237, 7.239], [2.308, 1.18, 5.427], [1.366, 0.559, 12.494]], "Se": [[0.684, 5.731, 13.801], [8.238, 11.142, 5.075], [0.429, 3.093, 6.47], [13.497, 8.821, 3.983], [3.333, 13.291, 7.876], [5.059, 7.664, 4.608], [5.592, 11.768, 14.179], [8.256, 2.657, 3.838], [3.242, 2.207, 11.884], [0.089, 12.945, 5.107], [4.242, 7.296, 14.286], [1.619, 9.908, 0.176], [11.002, 13.639, 2.935], [2.762, 6.291, 10.637], [8.385, 7.188, 3.27], [14.412, 0.312, 3.573], [13.686, 12.85, 13.959], [14.187, 10.566, 9.428], [2.522, 5.533, 8.478], [10.719, 12.055, 7.442], [6.219, 0.916, 6.202], [8.347, 0.545, 4.928], [7.371, 4.323, 0.477], [7.228, 4.545, 6.314], [2.409, 0.063, 0.465], [11.049, 4.738, 5.884], [5.532, 8.826, 1.157], [7.813, 8.25, 13.395], [2.988, 8.779, 12.981], [11.262, 6.93, 1.813], [8.279, 8.302, 9.432], [11.42, 9.991, 4.33], [6.261, 10.774, 6.304], [4.13, 9.281, 2.921], [10.446, 8.46, 10.479], [6.833, 2.184, 9.58], [5.168, 3.587, 0.981], [3.397, 3.202, 4.281], [6.05, 13.782, 13.03], [13.75, 5.343, 10.17], [13.178, 8.328, 1.706], [9.552, 4.707, 9.402], [6.398, 5.648, 8.253], [5.429, 14.299, 2.421], [1.523, 7.046, 3.379], [4.637, 8.425, 8.246], [7.765, 10.989, 2.776], [2.808, 6.939, 5.36], [11.243, 1.494, 13.441], [12.638, 8.364, 12.731], [5.219, 3.84, 9.203], [10.148, 10.849, 0.031], [0.207, 0.117, 8.996], [7.754, 12.767, 9.412], [14.218, 2.351, 0.616], [6.278, 6.155, 3.21], [8.18, 0.709, 0.591], [3.75, 1.25, 7.705], [14.217, 11.862, 1.624], [11.402, 12.116, 10.846], [2.471, 12.646, 11.525], [6.065, 11.395, 10.327], [14.218, 2.414, 8.682], [12.248, 7.849, 7.124], [3.119, 10.205, 8.536], [9.867, 5.39, 12.935], [3.666, 13.431, 3.774], [12.951, 3.49, 11.432], [10.079, 2.054, 0.976], [4.81, 7.566, 10.376], [8.56, 8.584, 7.131], [7.463, 2.318, 11.852], [0.34, 5.016, 3.219], [11.649, 0.863, 6.332], [0.59, 6.819, 7.738], [10.178, 0.896, 9.745]]}}, "notes_on_the_results": {"why_null": "Values of youngs_modulus_gpa, bulk_modulus_gpa and shear_modulus_gpa that aren't known to be sound are left out."}, "run_times": ["melt and quench on a learned NEP in LAMMPS, and an anneal on PET-MAD-S 1.6, of which only 4 hot melts are used here, 6 runs (100 atoms): 724 to 1,084 s each on 4 vCPUs (AMD EPYC, Intel Xeon).", "r²SCAN+rVV10 dynamics in the DFT code, for one of a quench's four stages, 16 runs (100 atoms): 198 to 290 s each on one H100.", "r²SCAN+rVV10 relaxation, 4 runs (100 atoms): 118 to 284 s each on 8 vCPUs (AMD EPYC, Intel Xeon).", "r²SCAN optical spectrum and HSE06 levels in the DFT code, 4 runs (100 atoms): 156 to 475 s each on 16 vCPUs (Intel Xeon).", "r²SCAN+rVV10 elastic constants in the DFT code, with the ions' moves proposed by the learned potential PET-MAD-S 1.6, 4 runs (100 atoms): 207 to 406 s each on 16 vCPUs (AMD EPYC, Intel Xeon).", "r²SCAN response to a field in the DFT code, 4 runs (100 atoms): 22 to 28 s each on one H100.", "r²SCAN+rVV10 force constants in the DFT code, along moves proposed by the learned potential PET-MAD-S 1.6, 4 runs (100 atoms): 148 to 191 s each on 16 vCPUs (AMD EPYC, Intel Xeon)."]}